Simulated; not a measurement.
{"formula": "Fe3Pt4Zn", "space_group": "Pmmm", "property": "plasma frequency and Fermi velocity", "method": {"name": "r²SCAN", "program": "The DFT code and BoltzTraP2 26.3.1", "known_error": "In our tests on 28 metals, its plasma frequencies missed the measured ones by 13% in the median and were mostly too high, most of all in the magnets Fe and FeSn, at 1.7 and 2.6 times the measured."}, "notes": ["BoltzTraP2 interpolated the bands from 405 irreducible k-points. The sums over the Fermi surface are at 300 K, without spin–orbit coupling. The plasma frequency is Drude's, unscreened. All electrons are taken to have one mean free path λ, which isn't calculated. Correlations that make electrons heavier are left out.", "These are the figures of the magnetic order that is given, and can change much with that order.", "The remaining notes are on the crystal's structure and ground state.", "r²SCAN puts the magnetic metals Cr, Fe and Co too low in energy beside many of their compounds, so one that has been made can seem unstable, most of all where that element is among its competing phases.", "r²SCAN can give a metal moments that are too large, or that the real one lacks, and can choose the wrong order."], "caution": "The crystal's structure or ground state is in some doubt; see the notes after the results.", "values": {"plasma_frequency_eV": 3.13, "rms_fermi_velocity_1e5_m_per_s": 3.33, "resistivity_times_mean_free_path_1e-16_ohm_m2": 17.6, "lowest_plasma_frequency_eV": 2.46, "highest_plasma_frequency_eV": 4.12, "resistivity_times_mean_free_path_along_best_axis_1e-16_ohm_m2": 10.7, "resistivity_times_mean_free_path_along_worst_axis_1e-16_ohm_m2": 27.0}, "structure": {"cell": {"a": 3.581, "b": 3.959, "c": 7.917}, "sites": [["Fe", "1a", 0, 0, 0], ["Fe", "2r", 0, 0.5, 0.25], ["Pt", "1f", 0.5, 0.5, 0], ["Pt", "1h", 0.5, 0.5, 0.5], ["Pt", "2s", 0.5, 0, 0.247], ["Zn", "1c", 0, 0, 0.5]], "relaxed_in": "r²SCAN", "starting_structure": "a calculated one from the Alexandria database"}, "ground_state": {"method": "r²SCAN", "program": "dft", "energy_above_hull_meV_per_atom": 35, "magnetic_order": "antiferromagnetic"}, "notes_on_the_results": {"notes": ["The plasma frequency is 4.12 eV along a, 2.53 along c and 2.46 along b, with a root mean square of 3.13. On their own k-mesh, these sums have 0.48 states per eV and atom at the Fermi level.", "The resistivity times λ is 10.7 × 10⁻¹⁶ Ω m² along a, 25.3 along c and 27.0 along b, with a harmonic mean of 17.6.", "The remaining notes are on the crystal's structure and ground state.", "Against the structure on which the magnetic orders were first compared, the lowest one's relaxation strains the crystal by up to 1.8% and shifts atoms by up to 0.05 Å."]}, "run_times": {"this_property": ["r²SCAN single point with band energies, 6 runs (16 atoms, 400 k-points, spin-polarised): from 37 s (bands at 72 k-points) to 97 s (bands at 320 k-points) on 16 vCPUs (AMD EPYC), summing to 6.2 min.", "BoltzTraP2, band interpolation and Boltzmann transport, 3 runs (16 atoms): from 6 s (20 bands, 72 irreducible k-points) to 10 s (22 bands, 405 irreducible k-points) on 4 vCPUs (AMD EPYC), summing to 22 s.", "Together these used 1.7 vCPU-hours."]}}